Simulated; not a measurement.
{"formula": "Na3Ni(CO3)(PO4)", "space_group": "P2_1/m", "property": "infrared spectrum", "method": {"name": "r²SCAN+U (U = 2.4 eV on Ni), from the harmonic vibrations at Γ and the Born charges, with those charges from Berry phases, and with the electronic permittivity in HSE06", "program": "dft", "known_error": "In our tests of r²SCAN on 200 measured infrared and Raman lines of 41 crystals, half of the frequencies were within 1.6% and nine in ten within 7%, soft ones worst, but no intensity was compared with a measurement; none of those tests was on a magnet."}, "notes": ["In our tests HSE06's electronic permittivity was 5% below the measured one in MnO, and 7 to 25% below PBEsol+U's in four oxides.", "By symmetry, the optical modes are 24Ag + 15Bg, seen in Raman spectra alone; and 14Au + 22Bu, seen in infrared spectra alone.", "Only a few kinds of bond are examined in naming a mode's motion, so it may also stretch others.", "The magnetic order has less symmetry than the atoms, and the modes are averaged over its domains, so any splitting that it causes is left out.", "The lines are at their harmonic, transverse frequencies. Stability away from Γ wasn't calculated. Intensities are areas, averaged over directions and for a mole of the formula as it's written. A relative one has the largest as 100, and is null where symmetry forbids the line. Brackets give the direction of the field that is absorbed. Only the main shares of the kinetic energy are given.", "The remaining notes are on the crystal's structure and ground state.", "In our tests on oxides of divalent Mn or Ni, the gap in r²SCAN with a U was mostly too narrow, by up to 1.8 eV.", "r²SCAN+U can choose the wrong magnetic order, or give one to a crystal that really has none."], "caution": "Some of these results are doubtful; see the notes after them.", "values": {"infrared_active_lines": 36, "strongest_line_cm-1": 1551, "its_intensity_km_per_mol": 1192, "total_intensity_km_per_mol": 6810, "highest_polar_longitudinal_frequency_cm-1": 1608, "lines": [{"frequency_cm-1": 67, "symmetry": "Bg", "relative_intensity": null, "raman_active": true, "kinetic_energy": "Na 64%, O 28%"}, {"frequency_cm-1": 100, "symmetry": "Ag", "relative_intensity": null, "raman_active": true, "kinetic_energy": "O 57%, Na 24%"}, {"frequency_cm-1": 104, "symmetry": "Au (∥ b)", "relative_intensity": 3, "raman_active": false, "kinetic_energy": "Na 85%"}, {"frequency_cm-1": 108, "symmetry": "Bg", "relative_intensity": null, "raman_active": true, "kinetic_energy": "O 77%, Na 18%", "motion": "turns PO₄ groups"}, {"frequency_cm-1": 111, "symmetry": "Bg", "relative_intensity": null, "raman_active": true, "kinetic_energy": "O 39%, Na 28%, Ni 24%"}, {"frequency_cm-1": 125, "symmetry": "Bu (⊥ b)", "relative_intensity": 0, "raman_active": false, "kinetic_energy": "O 56%, Na 20%"}, {"frequency_cm-1": 126, "symmetry": "Ag", "relative_intensity": null, "raman_active": true, "kinetic_energy": "O 40%, Ni 38%, Na 17%"}, {"frequency_cm-1": 137, "symmetry": "Au (∥ b)", "relative_intensity": 1, "raman_active": false, "kinetic_energy": "Na 57%, O 35%"}, {"frequency_cm-1": 137, "symmetry": "Ag", "relative_intensity": null, "raman_active": true, "kinetic_energy": "Na 59%, O 18%, Ni 17%"}, {"frequency_cm-1": 150, "symmetry": "Bg", "relative_intensity": null, "raman_active": true, "kinetic_energy": "Na 66%, O 18%, Ni 16%"}, {"frequency_cm-1": 150, "symmetry": "Au (∥ b)", "relative_intensity": 1, "raman_active": false, "kinetic_energy": "Na 75%"}, {"frequency_cm-1": 151, "symmetry": "Ag", "relative_intensity": null, "raman_active": true, "kinetic_energy": "O 66%, Na 19%"}, {"frequency_cm-1": 157, "symmetry": "Bg", "relative_intensity": null, "raman_active": true, "kinetic_energy": "Na 85%"}, {"frequency_cm-1": 163, "symmetry": "Bu (⊥ b)", "relative_intensity": 0, "raman_active": false, "kinetic_energy": "O 61%, Na 28%"}, {"frequency_cm-1": 166, "symmetry": "Bg", "relative_intensity": null, "raman_active": true, "kinetic_energy": "O 57%, Na 33%"}, {"frequency_cm-1": 166, "symmetry": "Ag", "relative_intensity": null, "raman_active": true, "kinetic_energy": "Na 55%, O 31%"}, {"frequency_cm-1": 170, "symmetry": "Au (∥ b)", "relative_intensity": 2, "raman_active": false, "kinetic_energy": "Na 54%, O 34%"}, {"frequency_cm-1": 175, "symmetry": "Bu (⊥ b)", "relative_intensity": 23, "raman_active": false, "kinetic_energy": "Na 75%, O 19%"}, {"frequency_cm-1": 179, "symmetry": "Au (∥ b)", "relative_intensity": 0, "raman_active": false, "kinetic_energy": "O 88%", "motion": "turns CO₃ groups"}, {"frequency_cm-1": 182, "symmetry": "Ag", "relative_intensity": null, "raman_active": true, "kinetic_energy": "Na 46%, O 25%, Ni 20%"}, {"frequency_cm-1": 199, "symmetry": "Bu (⊥ b)", "relative_intensity": 6, "raman_active": false, "kinetic_energy": "Na 57%, O 31%"}, {"frequency_cm-1": 201, "symmetry": "Ag", "relative_intensity": null, "raman_active": true, "kinetic_energy": "O 53%, Na 34%"}, {"frequency_cm-1": 202, "symmetry": "Bg", "relative_intensity": null, "raman_active": true, "kinetic_energy": "O 75%, Na 15%", "motion": "turns CO₃ groups"}, {"frequency_cm-1": 205, "symmetry": "Bu (⊥ b)", "relative_intensity": 3, "raman_active": false, "kinetic_energy": "Na 69%, O 20%"}, {"frequency_cm-1": 210, "symmetry": "Au (∥ b)", "relative_intensity": 0, "raman_active": false, "kinetic_energy": "O 55%, Na 32%"}, {"frequency_cm-1": 215, "symmetry": "Ag", "relative_intensity": null, "raman_active": true, "kinetic_energy": "Na 60%, O 32%"}, {"frequency_cm-1": 223, "symmetry": "Bu (⊥ b)", "relative_intensity": 3, "raman_active": false, "kinetic_energy": "O 49%, Na 34%"}, {"frequency_cm-1": 228, "symmetry": "Au (∥ b)", "relative_intensity": 2, "raman_active": false, "kinetic_energy": "O 80%, Na 16%"}, {"frequency_cm-1": 232, "symmetry": "Bg", "relative_intensity": null, "raman_active": true, "kinetic_energy": "O 82%, Na 15%", "motion": "turns CO₃ groups"}, {"frequency_cm-1": 237, "symmetry": "Ag", "relative_intensity": null, "raman_active": true, "kinetic_energy": "Ni 40%, O 29%, Na 20%"}, {"frequency_cm-1": 239, "symmetry": "Bg", "relative_intensity": null, "raman_active": true, "kinetic_energy": "O 53%, Na 18%"}, {"frequency_cm-1": 243, "symmetry": "Bu (⊥ b)", "relative_intensity": 0, "raman_active": false, "kinetic_energy": "Na 60%, O 25%"}, {"frequency_cm-1": 249, "symmetry": "Au (∥ b)", "relative_intensity": 8, "raman_active": false, "kinetic_energy": "O 77%"}, {"frequency_cm-1": 258, "symmetry": "Bu (⊥ b)", "relative_intensity": 5, "raman_active": false, "kinetic_energy": "Ni 50%, O 33%"}, {"frequency_cm-1": 267, "symmetry": "Ag", "relative_intensity": null, "raman_active": true, "kinetic_energy": "Na 77%"}, {"frequency_cm-1": 281, "symmetry": "Bg", "relative_intensity": null, "raman_active": true, "kinetic_energy": "Na 55%, O 41%"}, {"frequency_cm-1": 283, "symmetry": "Bu (⊥ b)", "relative_intensity": 2, "raman_active": false, "kinetic_energy": "Na 52%, O 34%"}, {"frequency_cm-1": 283, "symmetry": "Au (∥ b)", "relative_intensity": 16, "raman_active": false, "kinetic_energy": "O 49%, Na 30%"}, {"frequency_cm-1": 285, "symmetry": "Ag", "relative_intensity": null, "raman_active": true, "kinetic_energy": "Na 63%, O 28%"}, {"frequency_cm-1": 298, "symmetry": "Bg", "relative_intensity": null, "raman_active": true, "kinetic_energy": "O 62%, Ni 30%", "motion": "stretches Ni–O"}, {"frequency_cm-1": 301, "symmetry": "Ag", "relative_intensity": null, "raman_active": true, "kinetic_energy": "O 55%, Na 18%"}, {"frequency_cm-1": 302, "symmetry": "Au (∥ b)", "relative_intensity": 3, "raman_active": false, "kinetic_energy": "O 71%, Ni 17%", "motion": "turns PO₄ groups"}, {"frequency_cm-1": 306, "symmetry": "Bu (⊥ b)", "relative_intensity": 14, "raman_active": false, "kinetic_energy": "Na 45%, O 45%"}, {"frequency_cm-1": 318, "symmetry": "Bu (⊥ b)", "relative_intensity": 23, "raman_active": false, "kinetic_energy": "O 47%, Ni 40%", "motion": "stretches Ni–O"}, {"frequency_cm-1": 322, "symmetry": "Ag", "relative_intensity": null, "raman_active": true, "kinetic_energy": "O 61%, Ni 30%", "motion": "stretches Ni–O"}, {"frequency_cm-1": 397, "symmetry": "Au (∥ b)", "relative_intensity": 0, "raman_active": false, "kinetic_energy": "O 97%", "motion": "bends PO₄ groups"}, {"frequency_cm-1": 417, "symmetry": "Bg", "relative_intensity": null, "raman_active": true, "kinetic_energy": "O 97%", "motion": "bends PO₄ groups"}, {"frequency_cm-1": 484, "symmetry": "Bu (⊥ b)", "relative_intensity": 2, "raman_active": false, "kinetic_energy": "O 98%", "motion": "bends PO₄ groups"}, {"frequency_cm-1": 484, "symmetry": "Ag", "relative_intensity": null, "raman_active": true, "kinetic_energy": "O 95%", "motion": "bends PO₄ groups"}, {"frequency_cm-1": 534, "symmetry": "Au (∥ b)", "relative_intensity": 9, "raman_active": false, "kinetic_energy": "O 72%, P 27%", "motion": "bends PO₄ groups"}, {"frequency_cm-1": 566, "symmetry": "Bg", "relative_intensity": null, "raman_active": true, "kinetic_energy": "O 79%, P 20%", "motion": "bends PO₄ groups"}, {"frequency_cm-1": 568, "symmetry": "Bu (⊥ b)", "relative_intensity": 8, "raman_active": false, "kinetic_energy": "O 72%, P 27%", "motion": "bends PO₄ groups"}, {"frequency_cm-1": 575, "symmetry": "Ag", "relative_intensity": null, "raman_active": true, "kinetic_energy": "O 72%, P 26%", "motion": "bends PO₄ groups"}, {"frequency_cm-1": 623, "symmetry": "Ag", "relative_intensity": null, "raman_active": true, "kinetic_energy": "O 76%, P 22%", "motion": "bends PO₄ groups"}, {"frequency_cm-1": 624, "symmetry": "Bu (⊥ b)", "relative_intensity": 12, "raman_active": false, "kinetic_energy": "O 76%, P 23%", "motion": "bends PO₄ groups"}, {"frequency_cm-1": 686, "symmetry": "Bu (⊥ b)", "relative_intensity": 0, "raman_active": false, "kinetic_energy": "O 92%", "motion": "bends CO₃ groups"}, {"frequency_cm-1": 689, "symmetry": "Ag", "relative_intensity": null, "raman_active": true, "kinetic_energy": "O 93%", "motion": "bends CO₃ groups"}, {"frequency_cm-1": 726, "symmetry": "Bu (⊥ b)", "relative_intensity": 4, "raman_active": false, "kinetic_energy": "O 92%", "motion": "bends CO₃ groups"}, {"frequency_cm-1": 732, "symmetry": "Ag", "relative_intensity": null, "raman_active": true, "kinetic_energy": "O 92%", "motion": "bends CO₃ groups"}, {"frequency_cm-1": 852, "symmetry": "Au (∥ b)", "relative_intensity": 6, "raman_active": false, "kinetic_energy": "C 79%, O 21%", "motion": "bends CO₃ groups"}, {"frequency_cm-1": 858, "symmetry": "Bg", "relative_intensity": null, "raman_active": true, "kinetic_energy": "C 78%, O 22%", "motion": "bends CO₃ groups"}, {"frequency_cm-1": 952, "symmetry": "Bu (⊥ b)", "relative_intensity": 2, "raman_active": false, "kinetic_energy": "O 98%", "motion": "stretches P–O symmetrically"}, {"frequency_cm-1": 956, "symmetry": "Ag", "relative_intensity": null, "raman_active": true, "kinetic_energy": "O 95%", "motion": "stretches P–O"}, {"frequency_cm-1": 1008, "symmetry": "Au (∥ b)", "relative_intensity": 85, "raman_active": false, "kinetic_energy": "O 58%, P 42%", "motion": "stretches P–O antisymmetrically"}, {"frequency_cm-1": 1011, "symmetry": "Ag", "relative_intensity": null, "raman_active": true, "kinetic_energy": "O 62%, P 38%", "motion": "stretches P–O antisymmetrically"}, {"frequency_cm-1": 1014, "symmetry": "Bg", "relative_intensity": null, "raman_active": true, "kinetic_energy": "O 57%, P 42%", "motion": "stretches P–O antisymmetrically"}, {"frequency_cm-1": 1017, "symmetry": "Bu (⊥ b)", "relative_intensity": 69, "raman_active": false, "kinetic_energy": "O 61%, P 39%", "motion": "stretches P–O antisymmetrically"}, {"frequency_cm-1": 1063, "symmetry": "Ag", "relative_intensity": null, "raman_active": true, "kinetic_energy": "O 60%, P 40%", "motion": "stretches P–O antisymmetrically"}, {"frequency_cm-1": 1088, "symmetry": "Bu (⊥ b)", "relative_intensity": 0, "raman_active": false, "kinetic_energy": "O 99%", "motion": "stretches C–O symmetrically"}, {"frequency_cm-1": 1088, "symmetry": "Ag", "relative_intensity": null, "raman_active": true, "kinetic_energy": "O 99%", "motion": "stretches C–O symmetrically"}, {"frequency_cm-1": 1112, "symmetry": "Bu (⊥ b)", "relative_intensity": 85, "raman_active": false, "kinetic_energy": "O 59%, P 40%", "motion": "stretches P–O antisymmetrically"}, {"frequency_cm-1": 1419, "symmetry": "Bu (⊥ b)", "relative_intensity": 72, "raman_active": false, "kinetic_energy": "C 73%, O 27%", "motion": "stretches C–O antisymmetrically"}, {"frequency_cm-1": 1432, "symmetry": "Ag", "relative_intensity": null, "raman_active": true, "kinetic_energy": "C 73%, O 27%", "motion": "stretches C–O antisymmetrically"}, {"frequency_cm-1": 1491, "symmetry": "Ag", "relative_intensity": null, "raman_active": true, "kinetic_energy": "C 73%, O 27%", "motion": "stretches C–O antisymmetrically"}, {"frequency_cm-1": 1551, "symmetry": "Bu (⊥ b)", "relative_intensity": 100, "raman_active": false, "kinetic_energy": "C 71%, O 28%", "motion": "stretches C–O antisymmetrically"}]}, "structure": {"cell": {"a": 5.097, "b": 6.578, "c": 8.819, "beta": 90.73}, "sites": [["Na", "2e", 0.232, 0.25, 0.0817], ["Na", "4f", 0.2509, 0.5049, 0.7315], ["Ni", "2e", 0.7803, 0.25, 0.6512], ["C", "2e", 0.7249, 0.25, 0.9368], ["P", "2e", 0.2918, 0.25, 0.4152], ["O", "2e", 0.1485, 0.25, 0.5667], ["O", "2e", 0.5176, 0.25, 0.8514], ["O", "2e", 0.5916, 0.25, 0.4474], ["O", "2e", 0.7088, 0.25, 0.0814], ["O", "2e", 0.9506, 0.25, 0.8719], ["O", "4f", 0.2199, 0.0631, 0.3168]], "relaxed_in": "r²SCAN+U (U = 2.4 eV on Ni)", "starting_structure": "a calculated one from the Materials Project"}, "ground_state": {"method": "r²SCAN+U", "program": "dft", "energy_above_hull_meV_per_atom": 0, "magnetic_order": "antiferromagnetic"}, "notes_on_the_results": {"notes": ["The second strongest line, at 1112 cm⁻¹, is 85% as strong as the strongest, so a small error could make them change places.", "The Born charges, as means over directions and each element's atoms, are 1.10 for Na, 2.11 for Ni, 2.00 for C, 3.40 for P and −1.55 for O. A line's dipole needn't follow from the mean Born charges, since their principal values run from 0.27 to 3.31 for C and from −2.65 to −0.68 for O.", "The remaining notes are on the crystal's structure and ground state.", "Learned potentials relaxed some other structures of this formula and put them higher, and DFT didn't calculate them, so one may still be lower."]}, "run_times": {"this_property": ["r²SCAN+U finite-difference Γ-point phonons with their ground state (52 atoms, 16 k-points, spin-polarised): 33 min on 16 vCPUs (AMD EPYC).", "r²SCAN+U single point with Berry-phase polarisation, 79 runs (52 atoms, 3×3×3 k-mesh, spin-polarised): 22 to 79 s each on 16 vCPUs (AMD EPYC), summing to 85 min.", "HSE06 single point (52 atoms, 8 k-points, spin-polarised): 63 s on 16 vCPUs (AMD EPYC).", "HSE06 DFPT permittivity and Born charges with their ground state (52 atoms, 8 k-points, further k-points of its own for the field's response, spin-polarised): 16 min on 32 vCPUs (AMD EPYC).", "Together these used 40 vCPU-hours."]}}